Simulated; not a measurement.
{"formula": "V3Ru4Ge", "space_group": "Pmmm", "property": "Mössbauer parameters", "of": {"nucleus": "99Ru"}, "method": {"name": "r²SCAN", "program": "dft", "known_error": "In our tests its isomer shifts missed 11 measured ones by 0.06 mm/s on average, of a range of 1.9."}, "notes": ["The parameters are for atoms at rest. Velocities are for the γ ray of 89.4 keV. The coupling is eQVzz, for the excited level's tabulated quadrupole moment Q of +231 mb (Stone, IAEA, INDC(NDS)-0833, 2021). A site's number counts its element's sites in the structure's order.", "The hyperfine field rests on the calculated magnetic order, leaves out its orbital and dipolar parts, which can be as large, and isn't given as a value. In our tests on two oxides, with parallel spins, it was 0.9 and 2.9 times the measured one.", "The isomer shift is against Ru metal, from the density at the nucleus by a straight line that is fitted to the measured shifts of 11 sites. Four of those are complex ions, which we calculated in salts of our own choice. We haven't compared this nucleus's calculated couplings with measured ones.", "The gradients are those of the magnetic state, whose order, uneven filling of the orbitals or slight distortion can give a site a gradient or an asymmetry that the structure's symmetry forbids.", "Where the asymmetry is near 1, the signs and Vzz's axis say little.", "The remaining notes are on the crystal's structure and ground state.", "r²SCAN can give a metal moments that are too large, or that the real one lacks, and can choose the wrong order."], "caution": "Some of these results are doubtful; see the notes after them.", "values": {"sites": {"Ru1": {"isomer_shift_mm_per_s": 0.1, "quadrupole_coupling_mm_per_s": 0.05, "Vzz_1e21_V_per_m2": 0.67, "asymmetry": 0.97, "contact_hyperfine_field_T": null}, "Ru2": {"isomer_shift_mm_per_s": -0.39, "quadrupole_coupling_mm_per_s": 0.13, "Vzz_1e21_V_per_m2": 1.64, "asymmetry": 0.34, "Vzz_axis": "along a", "contact_hyperfine_field_T": null}, "Ru3": {"isomer_shift_mm_per_s": -0.14, "quadrupole_coupling_mm_per_s": 0.09, "Vzz_1e21_V_per_m2": 1.1, "asymmetry": 0.41, "Vzz_axis": "along a", "contact_hyperfine_field_T": null}}, "mean_isomer_shift_mm_per_s": -0.15}, "structure": {"cell": {"a": 3.004, "b": 4.213, "c": 8.475}, "sites": [["V", "1a", 0, 0, 0], ["V", "2r", 0, 0.5, 0.2454], ["Ru", "1f", 0.5, 0.5, 0], ["Ru", "1h", 0.5, 0.5, 0.5], ["Ru", "2s", 0.5, 0, 0.2534], ["Ge", "1c", 0, 0, 0.5]], "relaxed_in": "r²SCAN", "starting_structure": "a calculated one from the Alexandria database"}, "ground_state": {"method": "r²SCAN", "program": "dft", "energy_above_hull_meV_per_atom": 39, "magnetic_order": "ferromagnetic"}, "notes_on_the_results": {"notes": ["At Ru1 the asymmetry is so near 1 that the quadrupole coupling and Vzz have no sign.", "At Ru1 the calculation gives a contact hyperfine field of −2.5 T, counted as positive along the crystal's net spin moment.", "At Ru2 the calculation gives a contact hyperfine field of +0.9 T, counted as positive along the crystal's net spin moment.", "At Ru3 the calculation gives a contact hyperfine field of −1.9 T, counted as positive along the crystal's net spin moment.", "By Löwdin's projections, Ru1's d orbitals hold 7.33 electrons, and dxy + dx²−y² − (dxz + dyz)/2 − dz² is −0.02, with z along the axis of Vzz; Ru2's d orbitals hold 7.48 electrons, and dxy + dx²−y² − (dxz + dyz)/2 − dz² is −0.02, with z along the axis of Vzz; Ru3's d orbitals hold 7.42 electrons, and dxy + dx²−y² − (dxz + dyz)/2 − dz² is +0.01, with z along the axis of Vzz. These counts move charge from anions to cations, so they compare only between sites with like neighbours, and to about 0.03 electron. A positive imbalance makes Vzz more positive, but uneven p orbitals, which aren't counted, often outweigh it.", "The remaining notes are on the crystal's structure and ground state.", "Another structure of this formula, one built by analogy with a form of V₃Ru₄Si, in space group R-3m, lies 37 meV per atom below the crystal."]}, "run_times": {"this_property": ["r²SCAN single point with electric field gradients, 2 runs (8 atoms, spin-polarised): 47 s (1,728 k-points) and 87 s (3,528 k-points) on 16 vCPUs (AMD EPYC).", "r²SCAN single point (8 atoms, 768 k-points, spin-polarised): 37 s on 16 vCPUs (AMD EPYC).", "Together these used 46 vCPU-minutes."]}}